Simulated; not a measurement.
{"step": "AlI3* → AlI2* + I*", "covered_by": "F*, 24 in the cell, or 17.5 a nm²", "face": "γ-TiAl(110)", "about": "Part of a network of reactions for the thermal atomic layer deposition of TiAl on itself. The slab was cut from the crystal at rev-vdW-DF2's lattice (a = 2.808, c = 4.064 Å), and is 8.4 Å thick, with its lowest 57% of atoms held and Al outermost. Its indices are those of the usual four-atom cell, whose a is √2 times that one. In rev-vdW-DF2 it had the lowest surface energy, by only 1 to 3%, of 8 endings of 5 low-index faces that aren't polar, each in its smallest cell, at chemical potentials midway between those of the film's equilibria with its two neighbouring solids. In rev-vdW-DF2's tests of this slab with Cl, CO and an adatom, a finer k-mesh than the energies' moved an energy of adsorption by up to 0.02 eV (1.3%), a wider cell (where the site was the same) by 0.02 eV (1.4%), and more held layers by 0.09 eV (6.0%), where the percentages are of those energies' mean size. The film is taken to be this form of the crystal, though it may grow in another, or be amorphous. The clean slab has no moment in rev-vdW-DF2, but r²SCAN+rVV10 has a magnetic state that is 5 meV an atom lower, which isn't used.", "method": "Plane-wave PAW DFT in our DFT code. rev-vdW-DF2 made the structures and vibrations, from starts that learned potentials proposed, and r²SCAN+rVV10, optB88-vdW and RPBE are single points on those structures. optB88-vdW is close kin to rev-vdW-DF2, so their agreement shows little. RPBE has no dispersion, so it binds large fragments too weakly, to the slab and to each other. A star marks what is adsorbed. Energies are electronic, with no zero-point energy unless they say so. PET-MAD ran with D3 dispersion. The slab is Al48Ti36, with its lowest 48 atoms held, in a cell of 1.37 nm² by 27.5 Å, with a dipole correction. Its k-mesh is 2×2 shifted for structures and 3×3 for energies, which are extrapolated from a Gaussian smearing of 0.2 eV. Each energy had a search for lower electronic states. rev-vdW-DF2's also tested for a magnet, and the other methods have spin only where it found one. In a bond or a structure the slab's atoms are marked (s) and the layer's (l), and z is from the slab's highest atom under the layer alone. Atoms count as bonded within 1.22 times the sum of their covalent radii plus 0.1 Å, and hollows of different stacking aren't told apart. Wavenumbers are with the slab held still, so by the reduced mass the stretch of a bond to one of its atoms is too low, by up to about half where that atom is much the lighter. The layer is held still too, so the stretch of a heavy atom's bond to one of its light atoms can be several times too low. The layer's copies are spectators, and whatever the equation names is added to them. Every structure has that same count, which stay whole on the slab but are arranged anew, and its energy is taken against the layer alone, as its own search arranged it, which needn't be the lowest way. What is added can squeeze the spectators into the rest of a small cell, which can cost more than on a wide face at this coverage. Only a metal atom that is added, bare or in a complex, may bond to spectators, and not if one of its ligands is their like. Any other bond to one counts as another species, and so as another step. Whether such a layer would form, or last at a process's temperature, isn't tested here. Each reactant and product is at its lowest found, in a cell of its own with the whole layer. But AlI3* was sought by landing the free molecule, so a lower form may lie behind a barrier. A path may pass through such a form, and the values still count from the given one.", "the_layer_alone_in_rev-vdW-DF2": {"copies_by_their_bonds": {"F to 2 Al": 16, "F to 1 Al and 2 Ti": 8}, "copies_under_a_slab_atom": 2, "it_rebuilds_the_face": "It moves atoms of the slab by up to about 1.3 Å."}, "search": "The learned potential PET-MAD began 18 scans and 40 guesses with the bonds half made, tried tops in 64 further arrangements of the spectators, and refined the lowest. DFT tried 1 of its lowest paths, and a lower one may exist. Moves between sites, of the spectators too, are taken to be faster than the step.", "known_errors": ["Against 15 barriers of small molecules on Ru, Rh, Ir and NiAl, derived from measurements (three are those of functionals that match molecular beams, one of them RPBE), the mean absolute error was 0.41 eV (46% of the mean size) in rev-vdW-DF2, 0.50 (55%) in r²SCAN+rVV10, 0.35 (39%) in optB88-vdW and 0.16 (18%) in RPBE. On average rev-vdW-DF2 put the 7 from the gas 0.56 eV (77%) too low, the 5 splittings on the surface 0.29 eV (31%) too low and the 3 recombinations 0.28 eV (22%) too high. In rev-vdW-DF2, 29 differences between them of over 0.2 eV (0.87 on average) were 58% off, and 86% had the right sign. So rev-vdW-DF2 missed our pass mark (0.2 eV and 25%, with differences under 50% off and 85% right in sign). RPBE met it. Trends between faces are barely tested. No measured case had a halogen, a precursor or a large ligand, or was on Mo or a silicide.", "In all 26 whole reactions that were checked against tabulated enthalpies (of metal halides, carbonyls and RuO₄), all four methods put the way from the gaseous precursor to the film too far uphill, by a mean 1.6 to 1.9 eV a molecule (47% to 57% of the mean size). Their spread doesn't show this error, and how it's shared among the steps is unknown.", "That check is of clean faces. Among spectators only two values were checked, water's binding among O on Ru and CO's barrier to burning among O on Rh (with 0.44 of a layer, against the measured 0.5), and the mean absolute error was 0.18 eV (20% of the mean size) in rev-vdW-DF2, 0.33 (37%) in r²SCAN+rVV10, 0.18 (21%) in optB88-vdW and 0.27 (30%) in RPBE. These are too few for a pass.", "A lower arrangement may exist. A fragment that is no step's reactant has seldom had such a start.", "Of 161 random states and tops on covered faces, a search twice as long from another seed found one lower by over 0.1 eV for 29 (18%), by 1.12 eV at most, and only a higher one for 25. It found one for 1 of the 2 that had none.", "In 14 random cases with no spin in the narrower cells, VASP's r²SCAN+rVV10 gave the saddles' heights over their two ends within 0.008 eV of this program's on average (1.0% of their mean size), and 0.04 eV at worst."], "outcome": "On the lowest proposed path DFT couldn't converge this step's saddle, so the barrier is only an estimate, which may be too high or too low. The top is no stationary point: DFT relaxed it with its reacting coordinates held where PET-MAD's path was highest, and with springs on any other bond within the adsorbate that was about to part. ", "top_above_the_free_molecule_eV": {"clean": {"rev-vdW-DF2": -2.3, "r²SCAN+rVV10": -2.41, "optB88-vdW": -2.27, "RPBE": -1.31}}, "in_rev-vdW-DF2": {"apart": {"AlI3*": "I to 1 Al; Al to a spectator's F"}, "at_the_top": {"bonds_to_the_slab_Å": {"I3–Al(s)": [2.62]}, "own_bonds_Å": {"Al1–I2": 2.47, "Al1–I3": 2.8, "Al1–I4": 2.49}, "bader_charge_e": 0.19, "bader_charges_e": {"Al1": 2.21, "I2": -0.68, "I3": -0.68, "I4": -0.67}, "work_function_eV": {"the_layer_alone": 4.78, "with_it": 4.84}, "wavenumbers_cm-1": "15 22 29 45 52 68 80 122 129 187 416 431", "to_the_nearest_spectators_Å": ["Al1–F(l) 1.77", "Al1–F(l) 2.80", "I3–F(l) 3.26"], "structure_Å": "Al1 0.00 0.00 3.11; I2 -1.91 0.56 4.58; I3 0.30 -2.78 3.22; I4 2.32 0.80 3.52; Al(s) 1.51 -3.06 0.91; F(l) -0.58 -0.27 1.46; F(l) -0.23 2.29 1.51; F(l) 1.58 -4.85 1.05"}}, "notes": ["The clean face's top is no saddle.", "The two faces' tops are bound in unlike ways, so their difference includes a change of path."], "doubts": ["The barrier to getting through the layer from the gas has no estimate here, and may be what limits this step.", "Some of these results are doubtful; see the notes after them."], "notes_on_the_results": {"doubts": ["AlI3*, with the layer, moves an atom of the slab by about 1.62 Å, so it doesn't simply lie on the face as that was cut.", "On PET-MAD 17 of 112 starts of AlI3* broke up, so it may split where it reaches the slab, as most of those starts put it in a ready hole in the layer. Its state is only the lowest that stayed whole.", "The top, with the layer, moves an atom of the slab by about 1.82 Å, so it doesn't simply lie on the face as that was cut."]}, "run_times": ["a search for a fragment's layers with the learned potential PET-MAD (116 atoms): 7,707 s on 16 vCPUs (AMD EPYC).", "anneals by molecular dynamics, and relaxations with a learned potential, and not DFT (108 atoms): 77 s on one shared H100.", "relaxations with a learned potential, and not DFT (108 atoms): 2 s on one shared H100.", "rev-vdW-DF2 relaxation of a slab in our DFT code, 5 runs (108 atoms): 86 to 464 s each on 16 vCPUs (AMD EPYC, Intel Xeon).", "rev-vdW-DF2 single point on a slab in our DFT code, with a search for lower electronic states, 6 runs (108 to 112 atoms): 22 to 1,550 s each on 16 vCPUs (AMD EPYC, Intel Xeon).", "a search for a fragment's poses with the learned potential PET-MAD (88 atoms): 600 s on 16 vCPUs (AMD EPYC).", "a search for a step's saddles with the learned potential PET-MAD, 2 runs (88 to 112 atoms): 906 to 2,022 s each on 16 vCPUs (AMD EPYC, Intel Xeon).", "a search for a fragment's poses among spectators with the learned potential PET-MAD (112 atoms): 1,136 s on 16 vCPUs (AMD EPYC).", "rev-vdW-DF2 search for a saddle and its ends in our DFT code, with the learned potential PET-MAD choosing the steps (112 atoms): 550 s on 16 vCPUs (AMD EPYC).", "r²SCAN+rVV10 single point on a slab in our DFT code, with a search for lower electronic states, 3 runs (108 to 112 atoms): 271 to 893 s each on 16 vCPUs (AMD EPYC, Intel Xeon).", "optB88-vdW single point on a slab in our DFT code, with a search for lower electronic states, 3 runs (108 to 112 atoms): 52 to 100 s each on 16 vCPUs (AMD EPYC, Intel Xeon).", "RPBE single point on a slab in our DFT code, with a search for lower electronic states, 3 runs (108 to 112 atoms): 73 to 112 s each on 16 vCPUs (AMD EPYC, Intel Xeon).", "rev-vdW-DF2 force constants of an adsorbate by finite differences in our DFT code (112 atoms): 508 s on 16 vCPUs (Intel Xeon)."]}